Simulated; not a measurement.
{"material": "Fm-3m PbSe(100) on Ia-3 AgSbF₆(100)", "family": "junctions of semiconductors and insulators", "design": {"substrate": "AgSbF6", "film": "PbSe", "fit": 1}, "method": "One abrupt interface between two stoichiometric slabs in vacuum, at 0 K, with the film strained to the substrate. Indices are on the axes of each space group's standard setting. Each crystal was relaxed beforehand in r²SCAN+rVV10 in VASP. The learned potential PET-MAD ranked its faces and endings, and with D3 chose the arrangement, and but for magnetic metals and some other magnets set the film's thinning and inner displacements and each slab's far face, which DFT holds as they are. r²SCAN+rVV10 in our DFT code (PAW, 480 eV, dipole correction) relaxed up to 6 Å on each side of the interface, and the same atoms of each slab alone, for up to three pairs of endings. The values are those of the pair with the highest work of separation less the cost of its two cuts, which is the potential's less what the bare slabs gain in DFT. Band edges are those of the unstrained bulk crystals in HSE06, plus any spin–orbit shift, lined up by the atoms' potentials in each slab's middle, and followed to the interface along any field there. The spin–orbit shifts of PbSe are HSE06's own, on that build. They're how far the whole zone's edges move, against the mean potential, when the coupling is turned on. The spin–orbit shifts of AgSbF₆ are from r²SCAN in VASP.", "check_against_measurements": {"summary": "The valence offsets were compared with published measurements on 103 pairs, whatever face was measured, and the conduction offsets on 40, many of them derived from measured gaps. They were 0.91 and 0.93 eV off (root mean square). Half of the valence offsets were within 0.38 eV, but 19 missed by over 1 eV, and the worst by 3.9 eV. Sorted afterwards, those with a face that is said to be made neutral by a partly filled plane, or with a warning of a field, did no better than predicting no change, and those with a gap of over 6 eV were about 1.2 eV off. The work and the dipole are unchecked. About a fifth of the library was added after this comparison: most of its magnets, ordered alloys and semimetals, every crystal of over 24 atoms, and those with Pr, Nd or a noble gas.", "properties": {"valence offset": {"bar": "missed, with a mean error in a change of 0.92 eV, against a bar of 0.35 and 1.76 for predicting no change", "least_change_taken_as_resolved": "0.95 eV"}, "conduction offset": {"bar": "missed, with a mean error in a change of 0.70 eV, against a bar of 0.35 and 1.42 for predicting no change", "least_change_taken_as_resolved": "0.95 eV"}}}, "known_limit": "Our DFT code often warns that a k-mesh, which is shifted off Γ, lacks the crystal's symmetry. For 107 bulk crystals with that warning, the HSE06 gaps were within 0.1 eV of VASP's. Its effect on the slabs is untested.", "warnings": ["Only those faces of AgSbF₆ that have small cells were tried, so it may have one of lower energy.", "Nothing tests how far the two crystals would react in time, or whether this interface could be grown. Other faces, endings or oxygen contents can give very different values."], "caution": "Some of these results are doubtful; see the notes after them.", "substrate": {"formula": "AgSbF6", "space_group": "Ia-3", "lattice_lengths_A": [9.587, 9.587, 9.587], "face": "(100)", "cells_in_the_ending": 1, "outer_planes_before_relaxing": "Ag₂, F₄ at 1.0 Å, F₄ at 1.3 Å, F₄ at 1.8 Å (the cut goes through a plane of Ag₄, and leaves it partly filled, with Ag₂)", "on_the_relaxed_bare_face": "each element's outermost atom lies at a depth of 0.0 Å for F, 0.0 Å for Ag and 1.4 Å for Sb", "hse06_gap_eV": 3.34, "r2scan_rvv10_gap_without_spin_orbit_coupling_eV": 2.0, "spin_orbit_coupling_included": true, "bare_ionisation_energy_eV": 8.32, "bare_electron_affinity_eV": 4.98}, "film": {"formula": "PbSe", "space_group": "Fm-3m", "lattice_lengths_A": [6.145, 6.145, 6.145], "face": "(100)", "cells_in_the_ending": 1, "outer_planes_before_relaxing": "PbSe, PbSe at 3.1 Å", "on_the_relaxed_bare_face": "each element's outermost atom lies at a depth of 0.0 Å for Se and 0.1 Å for Pb", "note": "The lattice lengths are the unstrained crystal's, and the bare levels the strained film's.", "hse06_gap_eV": 0.15, "r2scan_rvv10_gap_without_spin_orbit_coupling_eV": 0.57, "spin_orbit_coupling_included": true, "bare_ionisation_energy_eV": 4.49, "bare_electron_affinity_eV": 4.33}, "fit": "5 cells of PbSe(100) on 1 of AgSbF₆(100), with [031] along [001], in 91.9 Å² and 208 atoms; the film is strained by −1.3% and −1.3% in the plane and +0.6% along its normal", "values": {"valence_offset_eV": 3.13, "conduction_offset_eV": -0.05, "work_of_separation_J_per_m2": 0.66, "shortest_distance_across_A": 2.47, "interface_dipole_eV": -0.7, "alignment": "between types I and II, as the two conduction edges are nearly level"}, "standard_errors": {"valence_offset_eV": 0.2, "conduction_offset_eV": 0.2, "interface_dipole_eV": 0.2}, "definitions": {"valence_offset_eV": "The film's valence edge less the substrate's.", "conduction_offset_eV": "The film's conduction edge less the substrate's.", "work_of_separation_J_per_m2": "The energy to part the interface into two relaxed slabs, with the film still strained.", "shortest_distance_across_A": "The shortest distance between an atom of the substrate and one of the film.", "interface_dipole_eV": "How far joining raises the film's levels against the substrate's, from where a common vacuum level puts them.", "standard_errors": "Rough allowances for tied endings, a field in a slab, charge in r²SCAN's bands or a semimetal's gap on the k-mesh. They aren't statistical, and leave out the method's own error."}, "search": ["the learned potential PET-MAD, with D3's dispersion, relaxed 32 placings, and has a work of separation of 0.80 J/m² for this one", "AgSbF₆ ends, before relaxing and in one cell of its face, in Ag₂, F₄ at 1.0 Å, F₄ at 1.3 Å, F₄ at 1.8 Å (the cut goes through a plane of Ag₄, and leaves it partly filled, with Ag₂)", "PbSe ends, before relaxing and in one cell of its face, in PbSe, PbSe at 3.1 Å"], "other_endings": [], "bonding": "shortest distance across 2.47 Å (Se–Ag, the film's atom first); contacts within 1.17 times their covalent radii and 0.7 Å of both atoms' shortest: Se–Ag 2.2 per nm² at 2.47–2.53 Å, Pb–Ag 1.1 per nm² at 3.05 Å", "structure": {"cell_A": [[9.587, 0.0, 0.0], [0.0, 9.587, 0.0], [0.0, 0.0, 56.0]], "symbols": "Ag Ag F F F F F F F F F F F F Sb Sb Sb Sb F F F F F F F F F F F F Ag Ag Ag Ag F F F F F F F F F F F F Sb Sb Sb Sb F F F F F F F F F F F F Ag Ag Ag Ag F F F F F F F F F F F F Sb Sb Sb Sb F F F F F F F F F F F F Ag Ag Ag Ag F F F F F F F F F F F F Sb Sb Sb Sb F F F F F F F F F F F F Ag Ag Pb Se Pb Se Pb Se Pb Se Pb Se Pb Se Pb Se Pb Se Pb Se Pb Se Pb Se Pb Se Pb Se Pb Se Pb Se Pb Se Pb Se Pb Se Pb Se Pb Se Pb Se Pb Se Pb Se Pb Se Pb Se Pb Se Pb Se Pb Se Pb Se Pb Se Pb Se Pb Se Pb Se Pb Se Pb Se Pb Se Pb Se Pb Se Pb Se Pb Se", "substrate_atoms": 128, "positions_from_the_learned_potential_A": [[7.29, 6.81, 7.24], [7.08, 2.76, 7.21], [8.57, 4.52, 7.17], [3.6, 0.52, 7.25], [5.8, 5.05, 7.16], [1.2, 9.05, 7.25], [0.63, 6.43, 7.65], [9.16, 1.59, 7.48], [5.22, 7.99, 7.46], [4.16, 3.14, 7.66], [1.48, 3.79, 7.98], [3.31, 5.79, 7.99], [8.22, 8.74, 7.88], [6.16, 0.84, 7.88], [0.16, 4.93, 8.67], [4.63, 4.65, 8.66], [0.11, 0.15, 8.6], [4.69, 9.43, 8.6], [8.26, 5.94, 9.37], [6.13, 3.64, 9.34], [1.5, 1.18, 9.37], [3.3, 8.4, 9.37], [9.0, 3.46, 9.64], [0.47, 8.28, 9.78], [4.33, 1.3, 9.78], [5.38, 6.12, 9.63], [1.2, 5.43, 10.18], [5.91, 8.8, 9.93], [3.61, 4.16, 10.18], [8.48, 0.79, 9.94], [2.61, 2.21, 11.23], [2.18, 7.37, 11.23], [7.02, 7.06, 11.18], [7.35, 2.51, 11.17], [3.7, 9.0, 12.08], [8.49, 5.38, 12.08], [1.09, 0.59, 12.08], [5.89, 4.21, 12.08], [5.38, 1.44, 12.43], [4.21, 6.24, 12.43], [0.59, 3.35, 12.43], [9.0, 8.15, 12.43], [6.24, 8.49, 12.94], [8.15, 1.09, 12.94], [3.35, 3.7, 12.94], [1.44, 5.89, 12.94], [4.79, 0.0, 13.52], [0.0, 0.0, 13.52], [4.79, 4.79, 13.52], [0.0, 4.79, 13.52], [3.35, 1.09, 14.11], [1.44, 8.49, 14.11], [6.24, 5.89, 14.11], [8.15, 3.7, 14.11], [4.21, 8.15, 14.62], [5.38, 3.35, 14.62], [9.0, 6.24, 14.62], [0.59, 1.44, 14.62], [5.89, 0.59, 14.97], [1.09, 4.21, 14.97], [8.49, 9.0, 14.97], [3.7, 5.38, 14.97], [7.19, 7.19, 15.92], [7.19, 2.4, 15.92], [2.4, 2.4, 15.92], [2.4, 7.19, 15.92], [8.49, 4.21, 16.88], [3.7, 0.59, 16.88], [5.89, 5.38, 16.88], [1.09, 9.0, 16.88], [0.59, 6.24, 17.22], [9.0, 1.44, 17.22], [5.38, 8.15, 17.22], [4.21, 3.35, 17.22], [1.44, 3.7, 17.73], [3.35, 5.89, 17.73], [8.15, 8.49, 17.73], [6.24, 1.09, 17.73], [0.0, 4.79, 18.32], [4.79, 4.79, 18.32], [0.0, 0.0, 18.32], [4.79, 0.0, 18.32], [8.15, 5.89, 18.91], [6.24, 3.7, 18.91], [1.44, 1.09, 18.91], [3.35, 8.49, 18.91], [9.0, 3.35, 19.41], [0.59, 8.15, 19.41], [4.21, 1.44, 19.41], [5.38, 6.24, 19.41], [1.09, 5.38, 19.76], [5.89, 9.0, 19.76], [3.7, 4.21, 19.76], [8.49, 0.59, 19.76], [2.27, 2.53, 20.59], [2.63, 6.95, 20.51], [7.44, 7.41, 20.53], [7.04, 2.25, 20.53], [3.6, 8.84, 21.66], [8.49, 5.6, 21.83], [1.06, 0.78, 21.73], [6.07, 4.18, 21.72], [5.29, 1.36, 21.95], [4.29, 6.18, 22.16], [0.66, 3.57, 22.11], [8.99, 8.34, 22.18], [6.21, 8.43, 22.47], [8.09, 1.31, 22.56], [3.53, 3.66, 22.68], [1.47, 6.08, 22.68], [4.75, 9.49, 23.02], [9.54, 0.26, 23.18], [5.03, 4.75, 23.18], [0.0, 4.96, 23.22], [3.3, 1.0, 23.64], [1.37, 8.79, 23.9], [6.36, 5.88, 23.89], [8.26, 3.83, 23.93], [4.17, 8.13, 24.24], [5.62, 3.3, 24.27], [9.12, 6.38, 24.42], [0.61, 1.71, 24.24], [5.78, 0.6, 24.47], [1.19, 4.37, 24.65], [8.46, 9.3, 24.67], [3.95, 5.26, 24.71], [2.91, 2.69, 25.15], [2.16, 6.94, 24.98], [4.11, 2.8, 48.81], [5.08, 5.68, 48.84], [5.07, 5.68, 45.93], [4.11, 2.8, 45.91], [4.11, 2.81, 42.72], [5.07, 5.69, 42.72], [5.07, 5.69, 39.63], [4.11, 2.81, 39.63], [4.11, 2.81, 36.54], [5.07, 5.69, 36.54], [5.07, 5.69, 33.45], [4.11, 2.81, 33.45], [4.17, 2.8, 30.28], [5.08, 5.69, 30.24], [5.1, 5.73, 27.23], [4.34, 2.74, 27.29], [6.03, 8.55, 48.81], [6.99, 1.84, 48.84], [6.99, 1.84, 45.93], [6.03, 8.56, 45.91], [6.03, 8.56, 42.72], [6.99, 1.85, 42.72], [6.99, 1.85, 39.63], [6.03, 8.56, 39.63], [6.03, 8.56, 36.54], [6.99, 1.85, 36.54], [6.99, 1.85, 33.45], [6.03, 8.56, 33.45], [6.08, 8.61, 30.22], [6.99, 1.85, 30.45], [7.05, 1.83, 26.3], [6.11, 8.66, 27.36], [0.28, 0.88, 48.81], [1.24, 3.76, 48.84], [1.24, 3.76, 45.93], [0.28, 0.89, 45.91], [0.28, 0.89, 42.72], [1.24, 3.77, 42.72], [1.24, 3.77, 39.63], [0.28, 0.89, 39.63], [0.28, 0.89, 36.54], [1.24, 3.77, 36.54], [1.24, 3.77, 33.45], [0.28, 0.89, 33.45], [0.22, 0.85, 30.26], [1.25, 3.76, 30.36], [1.09, 3.75, 27.43], [0.26, 0.89, 27.42], [2.19, 6.64, 48.81], [3.16, 9.51, 48.84], [3.15, 9.51, 45.93], [2.2, 6.64, 45.91], [2.19, 6.64, 42.72], [3.15, 9.52, 42.72], [3.15, 9.52, 39.63], [2.19, 6.64, 39.63], [2.19, 6.64, 36.54], [3.15, 9.52, 36.54], [3.15, 9.52, 33.45], [2.19, 6.64, 33.45], [2.18, 6.65, 30.39], [3.16, 9.52, 30.26], [3.13, 9.51, 27.31], [2.24, 6.61, 27.46], [7.95, 4.72, 48.81], [8.91, 7.6, 48.84], [8.91, 7.6, 45.93], [7.95, 4.72, 45.91], [7.95, 4.73, 42.72], [8.9, 7.6, 42.72], [8.9, 7.6, 39.63], [7.95, 4.73, 39.63], [7.95, 4.73, 36.54], [8.9, 7.6, 36.54], [8.9, 7.6, 33.45], [7.95, 4.73, 33.45], [7.92, 4.69, 30.24], [8.92, 7.57, 30.22], [8.83, 7.62, 27.09], [7.96, 4.65, 27.35]], "relaxed_positions_A": [[7.29, 6.81, 7.24], [7.08, 2.76, 7.21], [8.57, 4.52, 7.17], [3.6, 0.52, 7.25], [5.8, 5.05, 7.16], [1.2, 9.05, 7.25], [0.63, 6.43, 7.65], [9.16, 1.59, 7.48], [5.22, 7.99, 7.46], [4.16, 3.14, 7.66], [1.48, 3.79, 7.98], [3.31, 5.79, 7.99], [8.22, 8.74, 7.88], [6.16, 0.84, 7.88], [0.16, 4.93, 8.67], [4.63, 4.65, 8.66], [0.11, 0.15, 8.6], [4.69, 9.43, 8.6], [8.26, 5.94, 9.37], [6.13, 3.64, 9.34], [1.5, 1.18, 9.37], [3.3, 8.4, 9.37], [9.0, 3.46, 9.64], [0.47, 8.28, 9.78], [4.33, 1.3, 9.78], [5.38, 6.12, 9.63], [1.2, 5.43, 10.18], [5.91, 8.8, 9.93], [3.61, 4.16, 10.18], [8.48, 0.79, 9.94], [2.61, 2.21, 11.23], [2.18, 7.37, 11.23], [7.02, 7.06, 11.18], [7.35, 2.51, 11.17], [3.7, 9.0, 12.08], [8.49, 5.38, 12.08], [1.09, 0.59, 12.08], [5.89, 4.21, 12.08], [5.38, 1.44, 12.43], [4.21, 6.24, 12.43], [0.59, 3.35, 12.43], [9.0, 8.15, 12.43], [6.24, 8.49, 12.94], [8.15, 1.09, 12.94], [3.35, 3.7, 12.94], [1.44, 5.89, 12.94], [4.79, 0.0, 13.52], [0.0, 0.0, 13.52], [4.79, 4.79, 13.52], [0.0, 4.79, 13.52], [3.35, 1.09, 14.11], [1.44, 8.49, 14.11], [6.24, 5.89, 14.11], [8.15, 3.7, 14.11], [4.21, 8.15, 14.62], [5.38, 3.35, 14.62], [9.0, 6.24, 14.62], [0.59, 1.44, 14.62], [5.89, 0.59, 14.97], [1.09, 4.21, 14.97], [8.49, 9.0, 14.97], [3.7, 5.38, 14.97], [7.19, 7.19, 15.92], [7.19, 2.4, 15.92], [2.4, 2.4, 15.92], [2.4, 7.19, 15.92], [8.49, 4.21, 16.88], [3.7, 0.59, 16.88], [5.89, 5.38, 16.88], [1.09, 9.0, 16.88], [0.59, 6.24, 17.22], [9.0, 1.44, 17.22], [5.38, 8.15, 17.22], [4.21, 3.35, 17.22], [1.44, 3.7, 17.73], [3.35, 5.89, 17.73], [8.15, 8.49, 17.73], [6.24, 1.09, 17.73], [0.0, 4.79, 18.32], [4.79, 4.79, 18.32], [0.0, 0.0, 18.32], [4.79, 0.0, 18.32], [8.15, 5.89, 18.91], [6.24, 3.7, 18.91], [1.44, 1.09, 18.91], [3.35, 8.49, 18.91], [9.0, 3.35, 19.41], [0.59, 8.15, 19.41], [4.21, 1.44, 19.41], [5.38, 6.24, 19.41], [1.09, 5.38, 19.76], [5.89, 9.0, 19.76], [3.7, 4.21, 19.76], [8.49, 0.59, 19.76], [2.45, 2.41, 20.8], [2.55, 7.03, 20.63], [7.28, 7.27, 20.69], [7.13, 2.33, 20.65], [3.68, 8.92, 21.66], [8.53, 5.53, 21.77], [0.99, 0.74, 21.66], [6.02, 4.23, 21.69], [5.31, 1.41, 21.95], [4.32, 6.22, 22.13], [0.66, 3.52, 22.05], [8.96, 8.31, 22.1], [6.22, 8.5, 22.52], [8.08, 1.25, 22.58], [3.51, 3.72, 22.62], [1.48, 6.01, 22.63], [4.77, 9.57, 23.08], [9.54, 0.19, 23.15], [4.99, 4.79, 23.18], [0.02, 4.9, 23.19], [3.3, 1.08, 23.58], [1.44, 8.7, 23.67], [6.36, 5.9, 23.82], [8.25, 3.79, 23.83], [4.14, 8.21, 24.24], [5.57, 3.34, 24.24], [9.12, 6.33, 24.34], [0.66, 1.62, 24.18], [5.78, 0.67, 24.51], [1.19, 4.3, 24.59], [8.55, 9.18, 24.64], [3.91, 5.34, 24.66], [2.81, 2.59, 25.3], [2.05, 7.01, 25.08], [4.11, 2.78, 48.84], [5.07, 5.66, 48.87], [5.07, 5.66, 45.96], [4.11, 2.78, 45.95], [4.11, 2.79, 42.75], [5.07, 5.67, 42.75], [5.07, 5.67, 39.66], [4.11, 2.79, 39.66], [4.11, 2.79, 36.57], [5.07, 5.67, 36.57], [5.07, 5.67, 33.48], [4.11, 2.79, 33.48], [4.15, 2.79, 30.4], [5.06, 5.67, 30.31], [5.1, 5.68, 27.34], [4.28, 2.75, 27.36], [6.03, 8.54, 48.84], [6.99, 1.83, 48.87], [6.99, 1.82, 45.96], [6.03, 8.54, 45.95], [6.02, 8.54, 42.75], [6.98, 1.83, 42.75], [6.98, 1.83, 39.66], [6.02, 8.54, 39.66], [6.02, 8.54, 36.57], [6.98, 1.83, 36.57], [6.98, 1.83, 33.48], [6.02, 8.54, 33.48], [6.06, 8.59, 30.31], [6.98, 1.83, 30.3], [7.01, 1.77, 26.7], [6.08, 8.59, 27.38], [0.27, 0.87, 48.84], [1.24, 3.74, 48.87], [1.23, 3.74, 45.96], [0.28, 0.87, 45.95], [0.27, 0.87, 42.75], [1.23, 3.75, 42.75], [1.23, 3.75, 39.66], [0.27, 0.87, 39.66], [0.27, 0.87, 36.57], [1.23, 3.75, 36.57], [1.23, 3.75, 33.48], [0.27, 0.87, 33.48], [0.21, 0.86, 30.32], [1.24, 3.75, 30.41], [1.07, 3.76, 27.51], [0.31, 0.85, 27.4], [2.19, 6.62, 48.84], [3.15, 9.5, 48.87], [3.15, 9.49, 45.96], [2.19, 6.62, 45.95], [2.19, 6.62, 42.75], [3.15, 9.5, 42.75], [3.15, 9.5, 39.66], [2.19, 6.62, 39.66], [2.19, 6.62, 36.57], [3.15, 9.5, 36.57], [3.15, 9.5, 33.48], [2.19, 6.62, 33.48], [2.17, 6.63, 30.5], [3.15, 9.5, 30.35], [3.16, 9.47, 27.45], [2.23, 6.57, 27.5], [7.94, 4.7, 48.84], [8.91, 7.58, 48.87], [8.9, 7.58, 45.96], [7.95, 4.7, 45.95], [7.94, 4.71, 42.75], [8.9, 7.58, 42.75], [8.9, 7.58, 39.66], [7.94, 4.71, 39.66], [7.94, 4.71, 36.57], [8.9, 7.58, 36.57], [8.9, 7.58, 33.48], [7.94, 4.71, 33.48], [7.9, 4.67, 30.3], [8.91, 7.56, 30.3], [8.84, 7.61, 27.28], [7.94, 4.65, 27.35]], "largest_force_eV_per_A": 0.03}, "notes_on_the_results": {"warnings": ["AgSbF₆'s bare levels, and so the dipole, are those of its partly filled plane, and may be far from a real surface's. So may the line-up, where the crystals hardly bond.", "Spin–orbit coupling may close or invert PbSe's gap, so its edges may be out by a few tenths of an eV.", "In r²SCAN's narrower gaps the two crystals' bands overlap, so charge that passes between them may make the offsets too small.", "AgSbF₆ relaxed to a volume 6% under that of the measured structure from which it started.", "The comparison with measurements had no search of the whole zone, and took every spin–orbit shift from r²SCAN, so it doesn't test how the edges of PbSe are found here."]}, "run_times": ["structure search with the learned potential PET-MAD and D3 (208 atoms): 663 s on 16 vCPUs (Intel Xeon).", "r²SCAN+rVV10 potentials and edges of a bulk crystal in our DFT code, 2 runs (2 to 32 atoms): 4 to 9 s each on 16 vCPUs (AMD EPYC).", "HSE06 band edges of a bulk crystal in our DFT code (32 atoms): 10 s on 60 vCPUs (AMD EPYC).", "HSE06 band edges of a bulk crystal in our DFT code (2 atoms): 6 s on 16 vCPUs (AMD EPYC).", "r²SCAN+rVV10 relaxation of a slab in our DFT code, 3 runs (80 to 208 atoms): 48 to 1,022 s each on 16 vCPUs (AMD EPYC).", "r²SCAN+rVV10 single point of a slab in our DFT code, 3 runs (80 to 208 atoms): 21 to 187 s each on 16 vCPUs (AMD EPYC).", "HSE06 band edges of AgSbF₆, at listed points and over the zone, in our DFT code (32 atoms): 19 s on 16 vCPUs (AMD EPYC).", "HSE06 band edges of PbSe, at listed points and over the zone, in our DFT code (2 atoms): 9 s on 16 vCPUs (Intel Xeon).", "HSE06 band edges of PbSe over the zone, without and with spin–orbit coupling, each started from r²SCAN, in our DFT code (2 atoms): 41 s on 16 vCPUs (Intel Xeon)."]}